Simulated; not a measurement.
{"formula": "Ca3Ga3TaSi2O14", "space_group": "P321", "property": "the elastic constants, and the bulk, shear and Young's moduli, in a hybrid", "method": {"name": "small strains in a hybrid, starting from the crystal as relaxed in PBE0", "program": "dft", "run_in": "PBE0", "as_run": ["The DFT code strained the relaxed crystal in PBE0. Its stresses are corrected for a coarse k-mesh by runs of r²SCAN."], "in_general": "The crystal is strained slightly along each independent direction, in the hybrid that relaxed it and its own magnetic order. Each cell's atoms are relaxed on a coarse k-mesh, and r²SCAN's change of stress on a fine one corrects for that, except in a magnetic or correlated insulator, or where a strain nearly closes r²SCAN's gap. The moduli are Hill's means at 0 K. The DFT code relaxes the crystal and each strained cell's atoms, and gives the stresses. Our own scripts combine them and fit the constants."}, "notes": ["The DFT code strained the relaxed crystal in PBE0. Its stresses are corrected for a coarse k-mesh by runs of r²SCAN."], "structure": {"cell": {"a": 8.129, "c": 4.98}, "sites": [["Ca", "3e", 0.4224, 0, 0], ["Ga", "3f", 0.7436, 0, 0.5], ["Ta", "1a", 0, 0, 0], ["Si", "2d", "1/3", "2/3", 0.5509], ["O", "2d", "1/3", "2/3", 0.231], ["O", "6g", 0.0859, 0.2245, 0.2354], ["O", "6g", 0.1551, 0.6774, 0.6888]], "relaxed_in": "PBE0", "starting_structure": "a measured one from the Crystallography Open Database"}, "values": {"bulk_modulus_in_GPa": 109, "shear_modulus_in_GPa": 36, "Young's_modulus_in_GPa": 98}, "notes_on_the_results": {"notes": ["Elastic constants in GPa (atoms relaxed under strains of about 1%, x along a and y in the plane of a and b): C₁₁ = 157, C₁₂ = 74.1, C₁₃ = 77.6, C₃₃ = 227, C₄₄ = 24.0, C₁₄ = −0.8.", "A polycrystal, by Hill's mean: bulk modulus 109 GPa, shear modulus 36.1 GPa, Young's modulus 97.7 GPa, Poisson's ratio 0.35.", "Held at the hybrid's lattice and not its own, and with its atoms relaxed, r²SCAN gives a bulk modulus of 110 GPa and a shear modulus of 39.7 GPa."]}, "run_times": {"this_calculation": ["r²SCAN relaxation in a fixed cell for the elastic constants, 5 runs (23 atoms, 72 k-points): from 11 s (5 steps) to 40 s (6 steps) on 16 vCPUs (AMD EPYC), summing to 2.4 min.", "PBE0 relaxation in a fixed cell for the elastic constants, 4 runs (23 atoms, 16 k-points): from 33 s (3 steps) to 63 s (5 steps) on 16 vCPUs, summing to 3.5 min.", "r²SCAN single point for the elastic constants, 8 runs (23 atoms): from 8 s (16 k-points) to 38 s (72 k-points) on 4 vCPUs, summing to 2.9 min.", "Together these used 1.8 vCPU-hours."]}}